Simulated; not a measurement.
{"formula": "Sb2AsTe", "space_group": "R-3m", "property": "electric field gradients and quadrupole couplings", "method": {"name": "r²SCAN+rVV10", "program": "dft", "known_error": "In our tests on 74 crystals, 83 quadrupole couplings of various elements lay typically 10% from the measured ones, and within 25% four times in five, though small ones can be far off."}, "notes": ["The gradients are for atoms at rest. Vzz is the tensor's principal value of largest size. A coupling is the size of eQVzz/h, for the isotope's tabulated quadrupole moment Q (Stone, IAEA, INDC(NDS)-0833, 2021).", "Spin–orbit coupling is left out, which can move the gradients at and beside Sb and Te. In our tests it moved some heavy elements' by next to nothing, and Bi's in Bi₂Se₃ by over half."], "caution": "Some of these results are doubtful; see the notes after them.", "structure": {"cell": {"a": 4.245, "c": 21.021}, "sites": [["Sb", "6c", 0, 0, 0.2587], ["As", "3a", 0, 0, 0], ["Te", "3b", 0, 0, 0.5]], "relaxed_in": "r²SCAN+rVV10", "starting_structure": "a calculated one from the Alexandria database"}, "values": {"sites": {"Sb": {"Vzz_1e21_V_per_m2": 1.28, "asymmetry": 0.0, "isotope": "121Sb", "quadrupole_coupling_size_MHz": 16.7, "highest_NQR_line_MHz": 5.02}, "As": {"Vzz_1e21_V_per_m2": -2.55, "asymmetry": 0.0, "Vzz_axis": "along c", "isotope": "75As", "quadrupole_coupling_size_MHz": 19.1, "highest_NQR_line_MHz": 9.57}, "Te": {"Vzz_1e21_V_per_m2": 8.14, "asymmetry": 0.0}}}, "ground_state": {"method": "r²SCAN+rVV10", "program": "dft", "energy_above_hull_meV_per_atom": 106, "magnetic_order": "none"}, "notes_on_the_results": {"notes": ["By Löwdin's projections, As's p orbital along the axis of Vzz holds 1.18 electrons, and the two across it 1.14 each on average. These counts move charge from anions to cations, so they compare only between sites with like neighbours, and to about 0.03 electron. In our tests an imbalance of under 0.2 electron followed the gradient poorly.", "At Sb and Te, a coarser mesh of k-points may change the gradient by up to a quarter, or by 0.04 × 10²¹ V/m² where it is small."]}, "run_times": {"this_property": ["r²SCAN+rVV10 single point with electric field gradients, 2 runs (4 atoms): 10 s (4,000 k-points) and 16 s (8,788 k-points) on 16 vCPUs (AMD EPYC).", "r²SCAN+rVV10 single point (4 atoms, 2,048 k-points): 25 s on 4 vCPUs (AMD EPYC).", "Together these used 8.6 vCPU-minutes."]}}